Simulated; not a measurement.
{"material": "amorphous SiO₂/largely crystalline HfO₂ with an oxide layer of 75% Sr and 25% Te", "family": "dipole layers between amorphous silica and largely crystalline hafnia", "design": {"dopant": "Te", "codopant": "Sr", "share": 75}, "added_cations_1e14_per_cm2": {"Sr": 5.44, "Te": 1.81}, "method": "Learned potentials made this structure. NEP89 quenched the two films, and PET-MAD relaxed them, and then, with every mass set to 25 u, melted the middle of the stack at 5000 K, held it at 3200 K for 4.5 ps, cooled it to 1400 K in 9 ps and then to 100 K, and relaxed it. r²SCAN at 500 eV (PAW, Γ point, dipole correction) then relaxed it for up to 12 steps, towards 0.12 eV/Å. Atoms tagged 0 stayed where the potentials put them, and those tagged 2 moved as one body. The undoped stacks' and crystalline oxides' values were calculated beforehand in the DFT code, with the same PAW files. A threshold shift is the vacuum step of a blank, which is the same stack with a layer of HfO₂, less this stack's.", "check_against_measurements": "This method missed its check: for six elements, differences between mean shifts were 0.32 V off, where 0.25 was allowed and predicting no change gives 0.44. That supports a large change's direction, and not its size. The other quantities are unchecked. Measured with Sr alone, in other stacks: the most negative of five caps of unknown dose (Kirsch et al., Applied Physics Letters, 2008), whose shifts were 0.25 to 0.6 V in size (Sivasubramani et al., VLSI Symposium 2007). No measured shift was compared for Te.", "limits": "There is no silicon channel, gate metal or fixed charge, and the layer was put at the interface by hand. The potentials have no explicit long-range electrostatics. PET-MAD's energies favour large dipoles more than r²SCAN's do, so it probably exaggerates differences between layers. The slab's free faces can set its gap. The melt's height is fixed by an assumed volume for each oxide, which the added thickness mostly repeats.", "note": "This is one small glass. Its step scatters from glass to glass by 0.6 to 1.2 V, depending on the layer, so only the mean of many is a prediction. A state's shares are as the DFT code divides it among the atoms, and another division would give other shares.", "zero_of_the_shifts": "The blank only adds HfO₂ to HfO₂, which should shift nothing, yet its vacuum step lies 0.26 ± 0.05 V from that of the stack with no layer, for an unknown cause. So the zero of these shifts is unsure by about that much, and those from the blank were mostly more negative than the measured ones.", "threshold_shift_of_all_cells_V": {"mean": -1.175, "standard_error": 0.09, "cells": 128, "mean_from_the_stack_with_no_layer": -0.911}, "r2SCAN": {"vacuum_step_hafnia_less_silica_eV": 1.128, "slab_gap_eV": 3.24, "highest_filled_state_shares": {"Si": 0.0, "O": 0.95, "Hf": 0.05, "Sr": 0.0, "Te": 0.0}, "lowest_empty_state_shares": {"Si": 0.21, "O": 0.68, "Hf": 0.01, "Sr": 0.04, "Te": 0.06}, "threshold_shift_V": -3.27, "largest_force_left_eV_per_angstrom": 0.084, "dopants": {"Sr": {"effective_coordination_number": 5.39, "oxygen_bond_angstrom": 2.558, "share_of_its_oxygens_on_Si": 0.41, "share_of_its_oxygens_on_Hf": 0.62}, "Te": {"effective_coordination_number": 3.81, "oxygen_bond_angstrom": 1.979, "share_of_its_oxygens_on_Si": 0.38, "share_of_its_oxygens_on_Hf": 0.62}}, "Si_O_Si_bridges": 43, "oxygens_on_one_Si": 10, "O_O_bonds": 0}, "structure_from_the_learned_potentials": {"cell_angstrom": [10.5, 10.5, 30.0], "elements": "Si Si O O O Si O Si Si O O Si O O Si O O O O O O Si O O Si Si Si Si O O O Si O O O O Si O Si O O O O O Si O O O Si O O Si O Si O O Si O O O Si O Si O O O O O Si O Si O Hf O Hf O O O O O O O O O Hf Hf Hf Hf O O O O O O O Hf Hf Hf O O O O O Hf Hf O O O O Hf O Hf O O O Hf O Hf Hf O Hf O O Hf O O O O Hf Hf Hf O Hf O O O O O Hf O Hf O O O O O Sr O Te O O O Sr Sr Sr O Te Sr Sr O O O", "tags": "110100111011100001001011010000100110001000000011011111000101111100111011111111111121212121222112112221222221222212122122121212212121112121111222111111111111111111", "positions_angstrom": [[10.202, 5.007, 15.009], [5.725, 7.497, 9.835], [6.332, 1.3, 5.484], [3.985, 4.1, 11.881], [5.314, 8.679, 8.692], [4.929, 1.329, 6.338], [6.343, 10.394, 10.902], [7.545, 2.845, 10.359], [0.665, 0.958, 12.904], [9.841, 3.925, 7.212], [5.902, 2.959, 10.364], [8.226, 7.281, 14.744], [1.328, 3.647, 11.66], [1.359, 10.039, 5.731], [8.41, 9.022, 7.679], [3.289, 8.158, 5.911], [5.456, 6.79, 6.708], [8.215, 3.461, 11.708], [3.045, 9.826, 7.924], [9.927, 9.384, 7.25], [4.479, 6.562, 10.271], [8.284, 3.799, 7.673], [3.094, 2.473, 10.108], [9.691, 1.74, 13.123], [10.483, 0.13, 6.376], [9.797, 8.818, 12.423], [7.74, 1.018, 6.259], [6.879, 6.454, 7.402], [4.402, 2.863, 6.418], [0.426, 1.409, 7.246], [1.009, 1.157, 11.269], [3.821, 6.833, 6.691], [3.861, 0.31, 5.648], [10.088, 3.758, 15.954], [10.157, 7.643, 11.455], [8.003, 7.577, 7.074], [0.567, 2.962, 7.638], [3.082, 6.84, 8.169], [1.495, 2.471, 10.516], [7.867, 2.301, 7.245], [8.279, 9.181, 9.271], [9.19, 0.723, 5.505], [6.716, 6.516, 9.022], [3.444, 5.372, 6.064], [4.472, 10.071, 8.697], [1.948, 3.514, 7.063], [5.646, 3.281, 16.235], [3.957, 10.424, 10.175], [2.856, 9.693, 6.294], [4.522, 6.75, 13.325], [8.146, 1.366, 10.037], [3.441, 5.812, 9.311], [6.414, 7.798, 11.268], [8.84, 3.118, 13.243], [8.104, 3.951, 9.265], [0.556, 2.949, 9.256], [3.469, 4.04, 7.014], [0.416, 9.852, 12.972], [7.447, 10.14, 7.041], [7.528, 8.265, 15.798], [4.419, 2.756, 11.024], [1.71, 1.475, 13.951], [2.481, 4.808, 11.762], [1.022, 5.854, 15.129], [3.98, 4.497, 8.519], [5.157, 0.792, 7.872], [2.204, 5.429, 10.256], [9.76, 4.493, 13.452], [4.847, 0.041, 11.509], [7.414, 4.981, 6.977], [7.899, 10.284, 10.451], [8.664, 9.857, 11.787], [6.093, 7.981, 17.273], [7.121, 6.478, 13.792], [7.486, 3.734, 20.136], [4.437, 9.42, 12.562], [9.328, 2.88, 20.892], [4.458, 0.788, 19.32], [7.371, 8.203, 18.743], [4.86, 8.491, 15.576], [5.902, 2.614, 20.945], [8.351, 5.359, 19.363], [2.365, 9.558, 24.507], [2.554, 8.114, 20.709], [2.362, 2.874, 22.981], [3.061, 9.638, 18.945], [5.862, 8.123, 22.987], [5.258, 1.538, 17.225], [4.113, 6.72, 22.501], [1.801, 0.141, 20.284], [9.364, 9.554, 24.512], [7.612, 9.242, 22.694], [2.362, 1.498, 24.454], [9.355, 7.97, 20.856], [3.396, 0.034, 17.044], [4.115, 0.209, 24.079], [8.998, 0.946, 18.117], [7.612, 6.965, 20.289], [2.363, 6.748, 24.457], [0.613, 9.241, 22.691], [0.616, 6.721, 22.5], [2.322, 8.454, 15.2], [0.613, 3.992, 22.689], [5.863, 2.875, 22.981], [7.614, 0.207, 24.08], [2.36, 4.306, 24.508], [7.611, 6.722, 22.501], [3.516, 2.785, 17.835], [4.112, 1.47, 22.497], [7.613, 5.458, 24.08], [0.615, 1.47, 22.496], [9.363, 2.874, 22.981], [5.757, 3.492, 18.729], [5.864, 4.303, 24.51], [5.872, 8.143, 20.914], [4.112, 5.458, 24.082], [7.614, 1.47, 22.497], [2.746, 6.624, 14.627], [0.614, 5.457, 24.079], [9.363, 6.745, 24.454], [0.568, 1.835, 20.348], [4.113, 3.992, 22.693], [5.996, 6.052, 17.171], [9.363, 8.124, 22.985], [3.696, 5.261, 19.201], [4.116, 9.244, 22.69], [9.363, 1.494, 24.45], [1.286, 8.859, 18.468], [2.364, 8.124, 22.984], [4.136, 2.709, 19.886], [0.614, 0.209, 24.077], [4.442, 8.152, 18.639], [4.332, 6.782, 20.347], [2.302, 2.857, 20.765], [5.862, 9.552, 24.515], [7.624, 2.954, 14.234], [9.364, 4.304, 24.508], [9.648, 0.059, 19.891], [4.5, 4.621, 17.438], [6.048, 5.599, 20.516], [0.503, 9.014, 20.238], [5.864, 1.492, 24.449], [7.614, 3.992, 22.691], [5.86, 6.743, 24.456], [9.084, 8.282, 13.809], [8.129, 2.643, 18.601], [7.819, 0.335, 14.881], [2.141, 5.874, 12.831], [5.858, 8.014, 13.17], [6.908, 0.459, 17.784], [9.001, 6.063, 15.46], [5.363, 0.649, 15.437], [7.91, 4.344, 16.972], [1.248, 2.056, 16.289], [6.679, 0.016, 20.439], [9.566, 0.724, 16.312], [3.633, 9.928, 15.185], [5.564, 4.345, 14.095], [9.918, 5.455, 11.042], [4.636, 1.55, 12.092], [3.72, 5.266, 15.673], [0.284, 1.986, 18.447]]}, "structure_after_r2SCAN": {"cell_angstrom": [10.5, 10.5, 30.0], "elements": "Si Si O O O Si O Si Si O O Si O O Si O O O O O O Si O O Si Si Si Si O O O Si O O O O Si O Si O O O O O Si O O O Si O O Si O Si O O Si O O O Si O Si O O O O O Si O Si O Hf O Hf O O O O O O O O O Hf Hf Hf Hf O O O O O O O Hf Hf Hf O O O O O Hf Hf O O O O Hf O Hf O O O Hf O Hf Hf O Hf O O Hf O O O O Hf Hf Hf O Hf O O O O O Hf O Hf O O O O O Sr O Te O O O Sr Sr Sr O Te Sr Sr O O O", "tags": "110100111011100001001011010000100110001000000011011111000101111100111011111111111121212121222112112221222221222212122122121212212121112121111222111111111111111111", "positions_angstrom": [[10.187, 4.91, 15.031], [5.736, 7.497, 9.858], [6.332, 1.3, 5.484], [4.001, 4.101, 11.848], [5.314, 8.679, 8.692], [4.929, 1.329, 6.338], [6.386, 10.403, 10.969], [7.55, 2.822, 10.348], [0.684, 0.962, 12.92], [9.841, 3.925, 7.212], [5.907, 2.928, 10.338], [8.27, 7.274, 14.798], [1.346, 3.651, 11.661], [1.359, 10.039, 5.731], [8.41, 9.022, 7.679], [3.289, 8.158, 5.911], [5.456, 6.79, 6.708], [8.224, 3.413, 11.698], [3.045, 9.826, 7.924], [9.927, 9.384, 7.25], [4.483, 6.558, 10.264], [8.284, 3.799, 7.673], [3.096, 2.458, 10.096], [9.69, 1.686, 13.109], [10.483, 0.13, 6.376], [9.841, 8.822, 12.479], [7.74, 1.018, 6.259], [6.879, 6.454, 7.402], [4.402, 2.863, 6.418], [0.426, 1.409, 7.246], [1.014, 1.157, 11.274], [3.821, 6.833, 6.691], [3.861, 0.31, 5.648], [10.031, 3.684, 16.001], [10.213, 7.626, 11.539], [8.003, 7.577, 7.074], [0.567, 2.962, 7.638], [3.082, 6.84, 8.169], [1.5, 2.47, 10.524], [7.867, 2.301, 7.245], [8.279, 9.181, 9.271], [9.19, 0.723, 5.505], [6.716, 6.516, 9.022], [3.444, 5.372, 6.064], [4.472, 10.071, 8.697], [1.948, 3.514, 7.063], [5.711, 3.262, 16.338], [4.002, 10.412, 10.186], [2.856, 9.693, 6.294], [4.558, 6.746, 13.383], [8.157, 1.347, 10.003], [3.441, 5.814, 9.316], [6.402, 7.797, 11.292], [8.804, 3.028, 13.242], [8.104, 3.951, 9.265], [0.556, 2.949, 9.256], [3.469, 4.04, 7.014], [0.475, 9.849, 13.007], [7.447, 10.14, 7.041], [7.59, 8.217, 15.89], [4.425, 2.742, 11.017], [1.708, 1.543, 13.953], [2.5, 4.813, 11.75], [1.061, 5.674, 15.079], [3.98, 4.497, 8.519], [5.157, 0.792, 7.872], [2.199, 5.423, 10.239], [9.707, 4.406, 13.487], [4.873, 0.029, 11.541], [7.414, 4.981, 6.977], [7.927, 10.275, 10.477], [8.736, 9.843, 11.774], [6.12, 7.946, 17.366], [7.156, 6.494, 13.836], [7.506, 3.654, 20.242], [4.473, 9.42, 12.607], [9.344, 2.793, 20.97], [4.481, 0.751, 19.368], [7.397, 8.123, 18.814], [5.009, 8.557, 15.548], [5.918, 2.53, 21.019], [8.358, 5.283, 19.456], [2.379, 9.459, 24.591], [2.605, 8.049, 20.765], [2.377, 2.775, 23.066], [3.081, 9.558, 19.071], [5.876, 8.024, 23.071], [5.259, 1.502, 17.309], [4.127, 6.62, 22.585], [1.808, 0.059, 20.387], [9.378, 9.455, 24.596], [7.627, 9.142, 22.778], [2.376, 1.398, 24.538], [9.362, 7.894, 20.933], [3.427, -0.077, 17.13], [4.129, 0.109, 24.163], [9.039, 0.897, 18.178], [7.63, 6.893, 20.384], [2.377, 6.649, 24.541], [0.627, 9.142, 22.775], [0.63, 6.621, 22.584], [2.439, 8.304, 15.38], [0.627, 3.892, 22.773], [5.877, 2.775, 23.066], [7.628, 0.108, 24.164], [2.375, 4.207, 24.592], [7.626, 6.622, 22.585], [3.547, 2.744, 17.888], [4.126, 1.371, 22.582], [7.628, 5.358, 24.164], [0.63, 1.37, 22.58], [9.378, 2.774, 23.065], [5.778, 3.452, 18.813], [5.879, 4.203, 24.595], [5.891, 8.067, 20.985], [4.127, 5.359, 24.166], [7.629, 1.37, 22.581], [2.768, 6.527, 14.666], [0.628, 5.358, 24.163], [9.378, 6.645, 24.538], [0.591, 1.764, 20.44], [4.128, 3.893, 22.778], [6.025, 6.024, 17.224], [9.378, 8.024, 23.07], [3.727, 5.159, 19.306], [4.13, 9.145, 22.774], [9.377, 1.394, 24.534], [1.308, 8.817, 18.549], [2.378, 8.025, 23.068], [4.159, 2.686, 19.973], [0.628, 0.109, 24.162], [4.473, 8.072, 18.693], [4.358, 6.706, 20.439], [2.318, 2.774, 20.837], [5.877, 9.453, 24.6], [7.563, 2.821, 14.188], [9.378, 4.205, 24.593], [9.65, -0.025, 19.943], [4.54, 4.576, 17.526], [6.066, 5.525, 20.605], [0.508, 8.938, 20.316], [5.878, 1.393, 24.533], [7.628, 3.893, 22.776], [5.875, 6.644, 24.541], [9.101, 8.303, 13.857], [8.13, 2.563, 18.684], [7.733, 0.28, 15.049], [2.175, 5.902, 12.796], [5.879, 8.017, 13.251], [6.93, 0.383, 17.739], [9.059, 6.04, 15.473], [5.241, 0.709, 15.46], [7.964, 4.369, 17.142], [1.249, 2.018, 16.347], [6.745, -0.042, 20.554], [9.589, 0.686, 16.363], [3.64, 9.886, 15.276], [5.591, 4.284, 14.196], [9.926, 5.445, 11.177], [4.635, 1.548, 12.092], [3.763, 5.207, 15.719], [0.31, 1.914, 18.525]]}, "run_times": ["melt and quench of 2 cells with the learned potential PET-MAD, 64 runs (162 atoms): 2,706 to 5,179 s each on 4 vCPUs (AMD EPYC, Intel Xeon).", "r²SCAN relaxation, 128 runs (162 atoms): 121 to 1,333 s each on 16 vCPUs (AMD EPYC, Intel Xeon).", "HSE06 single point, 4 runs (162 atoms): 609 to 1,243 s each on 16 vCPUs (AMD EPYC, Intel Xeon)."]}